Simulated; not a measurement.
{"series": "Pairs of H in oxygen vacancies in amorphous In–Ga–Zn oxides with In:Ga = 1:2", "what_changes": "Zn's share of the cations, and the rate of cooling where the members' names differ in it", "about": "These values are gathered from the members' own records, and the series may have further members that aren't given here. A pair of members is compared in the methods that have both. The methods disagree on it if two put it in opposite orders, each by more than any stated margin, and it's otherwise too close to tell if one is within that margin. Signs are counted likewise. A percentage is null where the mean size is within the margin. Agreement between methods doesn't show that they're right.", "quantities": [{"quantity": "the share of sites that aren't at charge +2 with the Fermi level at the conduction edge, before any hop, in %", "methods_and_checks": ["Plane-wave PAW DFT, in periodic amorphous cells of about 72 metal atoms that a learned potential quenched and r²SCAN relaxed. r²SCAN found the structures, and the hybrids are single points there. DD-PBE0 has 1/ε∞ of exact exchange, and HISS is a double range-separated hybrid. \"HSE06, relaxed\" is no single point, but has each structure converged again in HSE06. At each charge DFT relaxed starting structures about the site, and for a full shell that stayed there a learned potential proposed more. The lowest form at the site was taken, which needn't be the lowest in the cell. Where hops were searched, it then settled, step by step, into any lower minimum that it reaches with its electrons kept, either over less than 0.2 eV or, if that minimum is no hop away, by a way no higher than its lowest hop. Values are for the settled form unless they say otherwise. At charge 0 only forms with both H on metals were searched, and others may lie lower. At +2, which was searched less widely, the pair is H₂, or one H on metal with a hydroxyl near it. A formation energy has the Fermi level at the conduction edge, counts O from ½O₂ and H from ½H₂ at rest, and has Kumagai and Oba's correction for a charge's images. A level (q/q′) is the Fermi level at which those charges tie. Levels are counted from the same method's conduction edge in the perfect cell, with its atoms at rest, so a negative one is in the gap and a positive one in the band. A site that traps nothing in r²SCAN counts as a donor in the hybrids too, in which no search was made. From each method's conduction edge, 29 levels lay on average 0.57 eV higher in r²SCAN than in the RPA with G₀W₀'s edge, and 0.40 higher in HSE06 (19 and 14% of G₀W₀'s gap). DD-PBE0's and HISS's differed from the RPA's by 2 and 5% of it (root mean squares), though their gaps are 17% wider. In a larger sample r²SCAN's offset from the RPA was about 60% greater in Ga₂O₃ than in In-rich films, and HSE06's 35% (from seven and eight levels), so both probably understate a fall in levels with Ga. Shallow forms may ionise in a larger cell, and are commonest in films with little Ga. We found no measured thermodynamic level or formation energy of this defect in an amorphous film, so those and their trends with composition are unchecked. HSE06's gap of amorphous InGaZnO₄ is 21% under measured ones, and DD-PBE0's and HISS's are 8 to 9% over."], "members": [{"member": "In:Ga:Zn = 1:2:0, cooled at 10 K/ps", "note": "Of 8 sites.", "r²SCAN": 0.0, "HSE06": 12.0, "DD-PBE0": 62.0, "HISS": 62.0}, {"member": "In:Ga:Zn = 1:2:1, cooled at 10 K/ps", "note": "Of 8 sites.", "r²SCAN": 0.0, "HSE06": 0.0, "DD-PBE0": 50.0, "HISS": 38.0}], "agreement": {"margin": 25.0, "all methods": {"on_each_member's_sign": {"agree": 0, "disagree": 0, "too_close_to_tell": 2}, "on_each_pair's_order": {"agree": 0, "disagree": 0, "too_close_to_tell": 1}}, "HSE06 against r²SCAN": {"on_each_member's_sign": {"agree": 0, "disagree": 0, "too_close_to_tell": 2}, "on_each_pair's_order": {"agree": 0, "disagree": 0, "too_close_to_tell": 1}, "mean_difference": 6.0, "mean_absolute_difference_as_percent_of_the_mean_size": null, "mean_absolute_difference_in_changes_between_members_as_percent_of_their_mean_size": null}, "DD-PBE0 against r²SCAN": {"on_each_member's_sign": {"agree": 0, "disagree": 0, "too_close_to_tell": 2}, "on_each_pair's_order": {"agree": 0, "disagree": 0, "too_close_to_tell": 1}, "mean_difference": 56.0, "mean_absolute_difference_as_percent_of_the_mean_size": null, "mean_absolute_difference_in_changes_between_members_as_percent_of_their_mean_size": null}, "HISS against r²SCAN": {"on_each_member's_sign": {"agree": 0, "disagree": 0, "too_close_to_tell": 2}, "on_each_pair's_order": {"agree": 0, "disagree": 0, "too_close_to_tell": 1}, "mean_difference": 50.0, "mean_absolute_difference_as_percent_of_the_mean_size": null, "mean_absolute_difference_in_changes_between_members_as_percent_of_their_mean_size": null}}}, {"quantity": "the mean over sites of the level (+2/0) from the conduction edge, in eV", "methods_and_checks": ["Plane-wave PAW DFT, in periodic amorphous cells of about 72 metal atoms that a learned potential quenched and r²SCAN relaxed. r²SCAN found the structures, and the hybrids are single points there. DD-PBE0 has 1/ε∞ of exact exchange, and HISS is a double range-separated hybrid. \"HSE06, relaxed\" is no single point, but has each structure converged again in HSE06. At each charge DFT relaxed starting structures about the site, and for a full shell that stayed there a learned potential proposed more. The lowest form at the site was taken, which needn't be the lowest in the cell. Where hops were searched, it then settled, step by step, into any lower minimum that it reaches with its electrons kept, either over less than 0.2 eV or, if that minimum is no hop away, by a way no higher than its lowest hop. Values are for the settled form unless they say otherwise. At charge 0 only forms with both H on metals were searched, and others may lie lower. At +2, which was searched less widely, the pair is H₂, or one H on metal with a hydroxyl near it. A formation energy has the Fermi level at the conduction edge, counts O from ½O₂ and H from ½H₂ at rest, and has Kumagai and Oba's correction for a charge's images. A level (q/q′) is the Fermi level at which those charges tie. Levels are counted from the same method's conduction edge in the perfect cell, with its atoms at rest, so a negative one is in the gap and a positive one in the band. A site that has no such form, as one that traps nothing, has no value. Two sites of a cell that give the same values, as where they lead to one form, count once. The methods share their sites, so they can agree on a difference that is only the sites' scatter, and the margin is only about one standard error of a difference. From each method's conduction edge, 29 levels lay on average 0.57 eV higher in r²SCAN than in the RPA with G₀W₀'s edge, and 0.40 higher in HSE06 (19 and 14% of G₀W₀'s gap). DD-PBE0's and HISS's differed from the RPA's by 2 and 5% of it (root mean squares), though their gaps are 17% wider. In a larger sample r²SCAN's offset from the RPA was about 60% greater in Ga₂O₃ than in In-rich films, and HSE06's 35% (from seven and eight levels), so both probably understate a fall in levels with Ga. Shallow forms may ionise in a larger cell, and are commonest in films with little Ga. We found no measured thermodynamic level or formation energy of this defect in an amorphous film, so those and their trends with composition are unchecked. HSE06's gap of amorphous InGaZnO₄ is 21% under measured ones, and DD-PBE0's and HISS's are 8 to 9% over."], "members": [{"member": "In:Ga:Zn = 1:2:0, cooled at 10 K/ps", "note": "Over 7 of 8 sites, with a standard error of about 0.10.", "r²SCAN": 0.57, "HSE06": 0.39, "DD-PBE0": -0.06, "HISS": -0.02, "HSE06, relaxed": 0.35}, {"member": "In:Ga:Zn = 1:2:1, cooled at 10 K/ps", "note": "Over 8 of 8 sites, with a standard error of about 0.06.", "r²SCAN": 0.7, "HSE06": 0.53, "DD-PBE0": 0.08, "HISS": 0.17, "HSE06, relaxed": 0.49}], "agreement": {"margin": 0.15, "all methods": {"on_each_member's_sign": {"agree": 0, "disagree": 0, "too_close_to_tell": 2}, "on_each_pair's_order": {"agree": 0, "disagree": 0, "too_close_to_tell": 1}}, "HSE06 against r²SCAN": {"on_each_member's_sign": {"agree": 2, "disagree": 0}, "on_each_pair's_order": {"agree": 0, "disagree": 0, "too_close_to_tell": 1}, "mean_difference": -0.175, "mean_absolute_difference_as_percent_of_the_mean_size": 27.6, "mean_absolute_difference_in_changes_between_members_as_percent_of_their_mean_size": null}, "DD-PBE0 against r²SCAN": {"on_each_member's_sign": {"agree": 0, "disagree": 0, "too_close_to_tell": 2}, "on_each_pair's_order": {"agree": 0, "disagree": 0, "too_close_to_tell": 1}, "mean_difference": -0.625, "mean_absolute_difference_as_percent_of_the_mean_size": 98.4, "mean_absolute_difference_in_changes_between_members_as_percent_of_their_mean_size": null}, "HISS against r²SCAN": {"on_each_member's_sign": {"agree": 1, "disagree": 0, "too_close_to_tell": 1}, "on_each_pair's_order": {"agree": 0, "disagree": 0, "too_close_to_tell": 1}, "mean_difference": -0.56, "mean_absolute_difference_as_percent_of_the_mean_size": 88.2, "mean_absolute_difference_in_changes_between_members_as_percent_of_their_mean_size": null}, "HSE06, relaxed against r²SCAN": {"on_each_member's_sign": {"agree": 2, "disagree": 0}, "on_each_pair's_order": {"agree": 0, "disagree": 0, "too_close_to_tell": 1}, "mean_difference": -0.215, "mean_absolute_difference_as_percent_of_the_mean_size": 33.9, "mean_absolute_difference_in_changes_between_members_as_percent_of_their_mean_size": null}}}, {"quantity": "the mean over sites of the level (+2/0) from the conduction edge once each charge has made the most downhill of its lowest few hops, if any, in eV", "methods_and_checks": ["Plane-wave PAW DFT, in periodic amorphous cells of about 72 metal atoms that a learned potential quenched and r²SCAN relaxed. r²SCAN found the structures, and the hybrids are single points there. DD-PBE0 has 1/ε∞ of exact exchange, and HISS is a double range-separated hybrid. \"HSE06, relaxed\" is no single point, but has each structure converged again in HSE06. At each charge DFT relaxed starting structures about the site, and for a full shell that stayed there a learned potential proposed more. The lowest form at the site was taken, which needn't be the lowest in the cell. Where hops were searched, it then settled, step by step, into any lower minimum that it reaches with its electrons kept, either over less than 0.2 eV or, if that minimum is no hop away, by a way no higher than its lowest hop. Values are for the settled form unless they say otherwise. At charge 0 only forms with both H on metals were searched, and others may lie lower. At +2, which was searched less widely, the pair is H₂, or one H on metal with a hydroxyl near it. A formation energy has the Fermi level at the conduction edge, counts O from ½O₂ and H from ½H₂ at rest, and has Kumagai and Oba's correction for a charge's images. A level (q/q′) is the Fermi level at which those charges tie. Levels are counted from the same method's conduction edge in the perfect cell, with its atoms at rest, so a negative one is in the gap and a positive one in the band. A site that has no such form, as one that traps nothing, has no value. Two sites of a cell that give the same values, as where they lead to one form, count once. The methods share their sites, so they can agree on a difference that is only the sites' scatter, and the margin is only about one standard error of a difference. From each method's conduction edge, 29 levels lay on average 0.57 eV higher in r²SCAN than in the RPA with G₀W₀'s edge, and 0.40 higher in HSE06 (19 and 14% of G₀W₀'s gap). DD-PBE0's and HISS's differed from the RPA's by 2 and 5% of it (root mean squares), though their gaps are 17% wider. In a larger sample r²SCAN's offset from the RPA was about 60% greater in Ga₂O₃ than in In-rich films, and HSE06's 35% (from seven and eight levels), so both probably understate a fall in levels with Ga. Shallow forms may ionise in a larger cell, and are commonest in films with little Ga. We found no measured thermodynamic level or formation energy of this defect in an amorphous film, so those and their trends with composition are unchecked. HSE06's gap of amorphous InGaZnO₄ is 21% under measured ones, and DD-PBE0's and HISS's are 8 to 9% over."], "members": [{"member": "In:Ga:Zn = 1:2:0, cooled at 10 K/ps", "note": "Over 7 of 8 sites, with a standard error of about 0.09.", "r²SCAN": 0.51, "HSE06": 0.33, "DD-PBE0": -0.11, "HISS": -0.06, "HSE06, relaxed": 0.3}, {"member": "In:Ga:Zn = 1:2:1, cooled at 10 K/ps", "note": "Over 8 of 8 sites, with a standard error of about 0.08.", "r²SCAN": 0.6, "HSE06": 0.41, "DD-PBE0": -0.03, "HISS": 0.07, "HSE06, relaxed": 0.38}], "agreement": {"margin": 0.12, "all methods": {"on_each_member's_sign": {"agree": 0, "disagree": 0, "too_close_to_tell": 2}, "on_each_pair's_order": {"agree": 0, "disagree": 0, "too_close_to_tell": 1}}, "HSE06 against r²SCAN": {"on_each_member's_sign": {"agree": 2, "disagree": 0}, "on_each_pair's_order": {"agree": 0, "disagree": 0, "too_close_to_tell": 1}, "mean_difference": -0.185, "mean_absolute_difference_as_percent_of_the_mean_size": 33.3, "mean_absolute_difference_in_changes_between_members_as_percent_of_their_mean_size": null}, "DD-PBE0 against r²SCAN": {"on_each_member's_sign": {"agree": 0, "disagree": 0, "too_close_to_tell": 2}, "on_each_pair's_order": {"agree": 0, "disagree": 0, "too_close_to_tell": 1}, "mean_difference": -0.625, "mean_absolute_difference_as_percent_of_the_mean_size": 112.6, "mean_absolute_difference_in_changes_between_members_as_percent_of_their_mean_size": null}, "HISS against r²SCAN": {"on_each_member's_sign": {"agree": 0, "disagree": 0, "too_close_to_tell": 2}, "on_each_pair's_order": {"agree": 0, "disagree": 0, "too_close_to_tell": 1}, "mean_difference": -0.55, "mean_absolute_difference_as_percent_of_the_mean_size": 99.1, "mean_absolute_difference_in_changes_between_members_as_percent_of_their_mean_size": null}, "HSE06, relaxed against r²SCAN": {"on_each_member's_sign": {"agree": 2, "disagree": 0}, "on_each_pair's_order": {"agree": 0, "disagree": 0, "too_close_to_tell": 1}, "mean_difference": -0.215, "mean_absolute_difference_as_percent_of_the_mean_size": 38.7, "mean_absolute_difference_in_changes_between_members_as_percent_of_their_mean_size": null}}}, {"quantity": "the mean over sites of the formation energy at charge +2, in eV", "methods_and_checks": ["Plane-wave PAW DFT, in periodic amorphous cells of about 72 metal atoms that a learned potential quenched and r²SCAN relaxed. r²SCAN found the structures, and the hybrids are single points there. DD-PBE0 has 1/ε∞ of exact exchange, and HISS is a double range-separated hybrid. \"HSE06, relaxed\" is no single point, but has each structure converged again in HSE06. At each charge DFT relaxed starting structures about the site, and for a full shell that stayed there a learned potential proposed more. The lowest form at the site was taken, which needn't be the lowest in the cell. Where hops were searched, it then settled, step by step, into any lower minimum that it reaches with its electrons kept, either over less than 0.2 eV or, if that minimum is no hop away, by a way no higher than its lowest hop. Values are for the settled form unless they say otherwise. At charge 0 only forms with both H on metals were searched, and others may lie lower. At +2, which was searched less widely, the pair is H₂, or one H on metal with a hydroxyl near it. A formation energy has the Fermi level at the conduction edge, counts O from ½O₂ and H from ½H₂ at rest, and has Kumagai and Oba's correction for a charge's images. A level (q/q′) is the Fermi level at which those charges tie. Levels are counted from the same method's conduction edge in the perfect cell, with its atoms at rest, so a negative one is in the gap and a positive one in the band. A site that has no such form, as one that traps nothing, has no value. Two sites of a cell that give the same values, as where they lead to one form, count once. The methods share their sites, so they can agree on a difference that is only the sites' scatter, and the margin is only about one standard error of a difference. From each method's conduction edge, 29 levels lay on average 0.57 eV higher in r²SCAN than in the RPA with G₀W₀'s edge, and 0.40 higher in HSE06 (19 and 14% of G₀W₀'s gap). DD-PBE0's and HISS's differed from the RPA's by 2 and 5% of it (root mean squares), though their gaps are 17% wider. In a larger sample r²SCAN's offset from the RPA was about 60% greater in Ga₂O₃ than in In-rich films, and HSE06's 35% (from seven and eight levels), so both probably understate a fall in levels with Ga. Shallow forms may ionise in a larger cell, and are commonest in films with little Ga. We found no measured thermodynamic level or formation energy of this defect in an amorphous film, so those and their trends with composition are unchecked. HSE06's gap of amorphous InGaZnO₄ is 21% under measured ones, and DD-PBE0's and HISS's are 8 to 9% over."], "members": [{"member": "In:Ga:Zn = 1:2:0, cooled at 10 K/ps", "note": "Over 7 of 8 sites, with a standard error of about 0.13.", "r²SCAN": 2.87, "HSE06": 3.11, "DD-PBE0": 4.0, "HISS": 4.07, "HSE06, relaxed": 3.17}, {"member": "In:Ga:Zn = 1:2:1, cooled at 10 K/ps", "note": "Over 8 of 8 sites, with a standard error of about 0.11.", "r²SCAN": 2.45, "HSE06": 2.7, "DD-PBE0": 3.61, "HISS": 3.63, "HSE06, relaxed": 2.76}], "agreement": {"margin": 0.18, "all methods": {"on_each_member's_sign": {"agree": 2, "disagree": 0}, "on_each_pair's_order": {"agree": 1, "disagree": 0}}, "HSE06 against r²SCAN": {"on_each_member's_sign": {"agree": 2, "disagree": 0}, "on_each_pair's_order": {"agree": 1, "disagree": 0}, "mean_difference": 0.245, "mean_absolute_difference_as_percent_of_the_mean_size": 9.2, "mean_absolute_difference_in_changes_between_members_as_percent_of_their_mean_size": 2.4}, "DD-PBE0 against r²SCAN": {"on_each_member's_sign": {"agree": 2, "disagree": 0}, "on_each_pair's_order": {"agree": 1, "disagree": 0}, "mean_difference": 1.14, "mean_absolute_difference_as_percent_of_the_mean_size": 43.0, "mean_absolute_difference_in_changes_between_members_as_percent_of_their_mean_size": 7.1}, "HISS against r²SCAN": {"on_each_member's_sign": {"agree": 2, "disagree": 0}, "on_each_pair's_order": {"agree": 1, "disagree": 0}, "mean_difference": 1.19, "mean_absolute_difference_as_percent_of_the_mean_size": 44.7, "mean_absolute_difference_in_changes_between_members_as_percent_of_their_mean_size": 4.8}, "HSE06, relaxed against r²SCAN": {"on_each_member's_sign": {"agree": 2, "disagree": 0}, "on_each_pair's_order": {"agree": 1, "disagree": 0}, "mean_difference": 0.305, "mean_absolute_difference_as_percent_of_the_mean_size": 11.5, "mean_absolute_difference_in_changes_between_members_as_percent_of_their_mean_size": 2.4}}}, {"quantity": "the mean over sites of the formation energy at charge 0, in eV", "methods_and_checks": ["Plane-wave PAW DFT, in periodic amorphous cells of about 72 metal atoms that a learned potential quenched and r²SCAN relaxed. r²SCAN found the structures, and the hybrids are single points there. DD-PBE0 has 1/ε∞ of exact exchange, and HISS is a double range-separated hybrid. \"HSE06, relaxed\" is no single point, but has each structure converged again in HSE06. At each charge DFT relaxed starting structures about the site, and for a full shell that stayed there a learned potential proposed more. The lowest form at the site was taken, which needn't be the lowest in the cell. Where hops were searched, it then settled, step by step, into any lower minimum that it reaches with its electrons kept, either over less than 0.2 eV or, if that minimum is no hop away, by a way no higher than its lowest hop. Values are for the settled form unless they say otherwise. At charge 0 only forms with both H on metals were searched, and others may lie lower. At +2, which was searched less widely, the pair is H₂, or one H on metal with a hydroxyl near it. A formation energy has the Fermi level at the conduction edge, counts O from ½O₂ and H from ½H₂ at rest, and has Kumagai and Oba's correction for a charge's images. A level (q/q′) is the Fermi level at which those charges tie. Levels are counted from the same method's conduction edge in the perfect cell, with its atoms at rest, so a negative one is in the gap and a positive one in the band. A site that has no such form, as one that traps nothing, has no value. Two sites of a cell that give the same values, as where they lead to one form, count once. The methods share their sites, so they can agree on a difference that is only the sites' scatter, and the margin is only about one standard error of a difference. From each method's conduction edge, 29 levels lay on average 0.57 eV higher in r²SCAN than in the RPA with G₀W₀'s edge, and 0.40 higher in HSE06 (19 and 14% of G₀W₀'s gap). DD-PBE0's and HISS's differed from the RPA's by 2 and 5% of it (root mean squares), though their gaps are 17% wider. In a larger sample r²SCAN's offset from the RPA was about 60% greater in Ga₂O₃ than in In-rich films, and HSE06's 35% (from seven and eight levels), so both probably understate a fall in levels with Ga. Shallow forms may ionise in a larger cell, and are commonest in films with little Ga. We found no measured thermodynamic level or formation energy of this defect in an amorphous film, so those and their trends with composition are unchecked. HSE06's gap of amorphous InGaZnO₄ is 21% under measured ones, and DD-PBE0's and HISS's are 8 to 9% over."], "members": [{"member": "In:Ga:Zn = 1:2:0, cooled at 10 K/ps", "note": "Over 8 of 8 sites, with a standard error of about 0.14.", "r²SCAN": 4.05, "HSE06": 3.89, "DD-PBE0": 3.88, "HISS": 4.01, "HSE06, relaxed": 3.89}, {"member": "In:Ga:Zn = 1:2:1, cooled at 10 K/ps", "note": "Over 8 of 8 sites, with a standard error of about 0.11.", "r²SCAN": 3.85, "HSE06": 3.75, "DD-PBE0": 3.77, "HISS": 3.97, "HSE06, relaxed": 3.74}], "agreement": {"margin": 0.2, "all methods": {"on_each_member's_sign": {"agree": 2, "disagree": 0}, "on_each_pair's_order": {"agree": 0, "disagree": 0, "too_close_to_tell": 1}}, "HSE06 against r²SCAN": {"on_each_member's_sign": {"agree": 2, "disagree": 0}, "on_each_pair's_order": {"agree": 0, "disagree": 0, "too_close_to_tell": 1}, "mean_difference": -0.13, "mean_absolute_difference_as_percent_of_the_mean_size": 3.3, "mean_absolute_difference_in_changes_between_members_as_percent_of_their_mean_size": null}, "DD-PBE0 against r²SCAN": {"on_each_member's_sign": {"agree": 2, "disagree": 0}, "on_each_pair's_order": {"agree": 0, "disagree": 0, "too_close_to_tell": 1}, "mean_difference": -0.125, "mean_absolute_difference_as_percent_of_the_mean_size": 3.2, "mean_absolute_difference_in_changes_between_members_as_percent_of_their_mean_size": null}, "HISS against r²SCAN": {"on_each_member's_sign": {"agree": 2, "disagree": 0}, "on_each_pair's_order": {"agree": 0, "disagree": 0, "too_close_to_tell": 1}, "mean_difference": 0.04, "mean_absolute_difference_as_percent_of_the_mean_size": 2.0, "mean_absolute_difference_in_changes_between_members_as_percent_of_their_mean_size": null}, "HSE06, relaxed against r²SCAN": {"on_each_member's_sign": {"agree": 2, "disagree": 0}, "on_each_pair's_order": {"agree": 0, "disagree": 0, "too_close_to_tell": 1}, "mean_difference": -0.135, "mean_absolute_difference_as_percent_of_the_mean_size": 3.4, "mean_absolute_difference_in_changes_between_members_as_percent_of_their_mean_size": null}}}, {"quantity": "the mean over sites of the energy of filling the same site's vacancy from H₂, from charge 0 to 0, for each H and with electrons at the conduction edge, in eV", "methods_and_checks": ["Plane-wave PAW DFT, in periodic amorphous cells of about 72 metal atoms that a learned potential quenched and r²SCAN relaxed. r²SCAN found the structures, and the hybrids are single points there. DD-PBE0 has 1/ε∞ of exact exchange, and HISS is a double range-separated hybrid. \"HSE06, relaxed\" is no single point, but has each structure converged again in HSE06. At each charge DFT relaxed starting structures about the site, and for a full shell that stayed there a learned potential proposed more. The lowest form at the site was taken, which needn't be the lowest in the cell. Where hops were searched, it then settled, step by step, into any lower minimum that it reaches with its electrons kept, either over less than 0.2 eV or, if that minimum is no hop away, by a way no higher than its lowest hop. Values are for the settled form unless they say otherwise. At charge 0 only forms with both H on metals were searched, and others may lie lower. At +2, which was searched less widely, the pair is H₂, or one H on metal with a hydroxyl near it. A formation energy has the Fermi level at the conduction edge, counts O from ½O₂ and H from ½H₂ at rest, and has Kumagai and Oba's correction for a charge's images. A level (q/q′) is the Fermi level at which those charges tie. Levels are counted from the same method's conduction edge in the perfect cell, with its atoms at rest, so a negative one is in the gap and a positive one in the band. A site that has no such form, as one that traps nothing, has no value. Two sites of a cell that give the same values, as where they lead to one form, count once. The methods share their sites, so they can agree on a difference that is only the sites' scatter, and the margin is only about one standard error of a difference. From each method's conduction edge, 29 levels lay on average 0.57 eV higher in r²SCAN than in the RPA with G₀W₀'s edge, and 0.40 higher in HSE06 (19 and 14% of G₀W₀'s gap). DD-PBE0's and HISS's differed from the RPA's by 2 and 5% of it (root mean squares), though their gaps are 17% wider. In a larger sample r²SCAN's offset from the RPA was about 60% greater in Ga₂O₃ than in In-rich films, and HSE06's 35% (from seven and eight levels), so both probably understate a fall in levels with Ga. Shallow forms may ionise in a larger cell, and are commonest in films with little Ga. We found no measured thermodynamic level or formation energy of this defect in an amorphous film, so those and their trends with composition are unchecked. HSE06's gap of amorphous InGaZnO₄ is 21% under measured ones, and DD-PBE0's and HISS's are 8 to 9% over."], "members": [{"member": "In:Ga:Zn = 1:2:0, cooled at 10 K/ps", "note": "Over 8 of 8 sites, with a standard error of about 0.05.", "r²SCAN": 0.12, "HSE06": 0.14, "DD-PBE0": 0.1, "HISS": 0.0, "HSE06, relaxed": 0.14}, {"member": "In:Ga:Zn = 1:2:1, cooled at 10 K/ps", "note": "Over 6 of 8 sites, with a standard error of about 0.05.", "r²SCAN": 0.1, "HSE06": 0.14, "DD-PBE0": 0.11, "HISS": 0.04, "HSE06, relaxed": 0.14}], "agreement": {"margin": 0.08, "all methods": {"on_each_member's_sign": {"agree": 0, "disagree": 0, "too_close_to_tell": 2}, "on_each_pair's_order": {"agree": 0, "disagree": 0, "too_close_to_tell": 1}}, "HSE06 against r²SCAN": {"on_each_member's_sign": {"agree": 2, "disagree": 0}, "on_each_pair's_order": {"agree": 0, "disagree": 0, "too_close_to_tell": 1}, "mean_difference": 0.03, "mean_absolute_difference_as_percent_of_the_mean_size": 27.3, "mean_absolute_difference_in_changes_between_members_as_percent_of_their_mean_size": null}, "DD-PBE0 against r²SCAN": {"on_each_member's_sign": {"agree": 2, "disagree": 0}, "on_each_pair's_order": {"agree": 0, "disagree": 0, "too_close_to_tell": 1}, "mean_difference": -0.005, "mean_absolute_difference_as_percent_of_the_mean_size": 13.6, "mean_absolute_difference_in_changes_between_members_as_percent_of_their_mean_size": null}, "HISS against r²SCAN": {"on_each_member's_sign": {"agree": 0, "disagree": 0, "too_close_to_tell": 2}, "on_each_pair's_order": {"agree": 0, "disagree": 0, "too_close_to_tell": 1}, "mean_difference": -0.09, "mean_absolute_difference_as_percent_of_the_mean_size": 81.8, "mean_absolute_difference_in_changes_between_members_as_percent_of_their_mean_size": null}, "HSE06, relaxed against r²SCAN": {"on_each_member's_sign": {"agree": 2, "disagree": 0}, "on_each_pair's_order": {"agree": 0, "disagree": 0, "too_close_to_tell": 1}, "mean_difference": 0.03, "mean_absolute_difference_as_percent_of_the_mean_size": 27.3, "mean_absolute_difference_in_changes_between_members_as_percent_of_their_mean_size": null}}}, {"quantity": "the mean over sites of the energy of filling the same site's vacancy from H₂, from charge +2 to 0, for each H and with electrons at the conduction edge, in eV", "methods_and_checks": ["Plane-wave PAW DFT, in periodic amorphous cells of about 72 metal atoms that a learned potential quenched and r²SCAN relaxed. r²SCAN found the structures, and the hybrids are single points there. DD-PBE0 has 1/ε∞ of exact exchange, and HISS is a double range-separated hybrid. \"HSE06, relaxed\" is no single point, but has each structure converged again in HSE06. At each charge DFT relaxed starting structures about the site, and for a full shell that stayed there a learned potential proposed more. The lowest form at the site was taken, which needn't be the lowest in the cell. Where hops were searched, it then settled, step by step, into any lower minimum that it reaches with its electrons kept, either over less than 0.2 eV or, if that minimum is no hop away, by a way no higher than its lowest hop. Values are for the settled form unless they say otherwise. At charge 0 only forms with both H on metals were searched, and others may lie lower. At +2, which was searched less widely, the pair is H₂, or one H on metal with a hydroxyl near it. A formation energy has the Fermi level at the conduction edge, counts O from ½O₂ and H from ½H₂ at rest, and has Kumagai and Oba's correction for a charge's images. A level (q/q′) is the Fermi level at which those charges tie. Levels are counted from the same method's conduction edge in the perfect cell, with its atoms at rest, so a negative one is in the gap and a positive one in the band. A site that has no such form, as one that traps nothing, has no value. Two sites of a cell that give the same values, as where they lead to one form, count once. The methods share their sites, so they can agree on a difference that is only the sites' scatter, and the margin is only about one standard error of a difference. From each method's conduction edge, 29 levels lay on average 0.57 eV higher in r²SCAN than in the RPA with G₀W₀'s edge, and 0.40 higher in HSE06 (19 and 14% of G₀W₀'s gap). DD-PBE0's and HISS's differed from the RPA's by 2 and 5% of it (root mean squares), though their gaps are 17% wider. In a larger sample r²SCAN's offset from the RPA was about 60% greater in Ga₂O₃ than in In-rich films, and HSE06's 35% (from seven and eight levels), so both probably understate a fall in levels with Ga. Shallow forms may ionise in a larger cell, and are commonest in films with little Ga. We found no measured thermodynamic level or formation energy of this defect in an amorphous film, so those and their trends with composition are unchecked. HSE06's gap of amorphous InGaZnO₄ is 21% under measured ones, and DD-PBE0's and HISS's are 8 to 9% over."], "members": [{"member": "In:Ga:Zn = 1:2:0, cooled at 10 K/ps", "note": "Over 8 of 8 sites, with a standard error of about 0.19.", "r²SCAN": 0.27, "HSE06": 0.1, "DD-PBE0": -0.36, "HISS": -0.35, "HSE06, relaxed": 0.07}, {"member": "In:Ga:Zn = 1:2:1, cooled at 10 K/ps", "note": "Over 6 of 8 sites, with a standard error of about 0.11.", "r²SCAN": 0.07, "HSE06": -0.1, "DD-PBE0": -0.57, "HISS": -0.53, "HSE06, relaxed": -0.14}], "agreement": {"margin": 0.27, "all methods": {"on_each_member's_sign": {"agree": 0, "disagree": 0, "too_close_to_tell": 2}, "on_each_pair's_order": {"agree": 0, "disagree": 0, "too_close_to_tell": 1}}, "HSE06 against r²SCAN": {"on_each_member's_sign": {"agree": 0, "disagree": 0, "too_close_to_tell": 2}, "on_each_pair's_order": {"agree": 0, "disagree": 0, "too_close_to_tell": 1}, "mean_difference": -0.17, "mean_absolute_difference_as_percent_of_the_mean_size": null, "mean_absolute_difference_in_changes_between_members_as_percent_of_their_mean_size": null}, "DD-PBE0 against r²SCAN": {"on_each_member's_sign": {"agree": 0, "disagree": 0, "too_close_to_tell": 2}, "on_each_pair's_order": {"agree": 0, "disagree": 0, "too_close_to_tell": 1}, "mean_difference": -0.635, "mean_absolute_difference_as_percent_of_the_mean_size": null, "mean_absolute_difference_in_changes_between_members_as_percent_of_their_mean_size": null}, "HISS against r²SCAN": {"on_each_member's_sign": {"agree": 0, "disagree": 0, "too_close_to_tell": 2}, "on_each_pair's_order": {"agree": 0, "disagree": 0, "too_close_to_tell": 1}, "mean_difference": -0.61, "mean_absolute_difference_as_percent_of_the_mean_size": null, "mean_absolute_difference_in_changes_between_members_as_percent_of_their_mean_size": null}, "HSE06, relaxed against r²SCAN": {"on_each_member's_sign": {"agree": 0, "disagree": 0, "too_close_to_tell": 2}, "on_each_pair's_order": {"agree": 0, "disagree": 0, "too_close_to_tell": 1}, "mean_difference": -0.205, "mean_absolute_difference_as_percent_of_the_mean_size": null, "mean_absolute_difference_in_changes_between_members_as_percent_of_their_mean_size": null}}}, {"quantity": "the mean over sites of the barrier of the lowest hop found at charge 0 (H moves among the metals), in eV", "methods_and_checks": ["Plane-wave PAW DFT, in periodic amorphous cells of about 72 metal atoms that a learned potential quenched and r²SCAN relaxed. r²SCAN found the structures, and the hybrids are single points there. DD-PBE0 has 1/ε∞ of exact exchange, and HISS is a double range-separated hybrid. \"HSE06, relaxed\" is no single point, but has each structure converged again in HSE06. At each charge DFT relaxed starting structures about the site, and for a full shell that stayed there a learned potential proposed more. The lowest form at the site was taken, which needn't be the lowest in the cell. Where hops were searched, it then settled, step by step, into any lower minimum that it reaches with its electrons kept, either over less than 0.2 eV or, if that minimum is no hop away, by a way no higher than its lowest hop. Values are for the settled form unless they say otherwise. At charge 0 only forms with both H on metals were searched, and others may lie lower. At +2, which was searched less widely, the pair is H₂, or one H on metal with a hydroxyl near it. A hop moves an O or H by over 1.5 Å to another site, or changes what an H is bonded to. It keeps any trapped electrons at every minimum and saddle on its way, and in r²SCAN has a barrier back of at least 0.15 eV. Its barrier is r²SCAN's highest saddle over the start, with no zero-point energy or correction for images. Where it has several, those within 0.1 eV of that one were tested too, and some lower ones, as where its prefactor is large. Its rate adds the waiting time over any of them that lengthens the wait by a quarter or more in some method. An untested one may still be the slowest. A rate is along that one way, and counts no time in any minimum but the start. A hop's end may fall further. A single hop may be undone, so these aren't the activation energies of diffusion. A hop is a site's lowest of its sort in r²SCAN, even where the defect would sooner ionise. A site has no value where none of that sort was converged, and may have none where its search suggests a lower one, so those that have one needn't be typical. Nor has it one in a method in which the hop is shallow, with a filled level at its start or a counted saddle over the conduction edge or within 0.3 eV of it. Two sites of a cell that give the same values, as where they lead to one form, count once. The methods share their sites, so they can agree on a difference that is only the sites' scatter, and the margin is only about one standard error of a difference. Against the RPA at the same structures, 36 barriers of defects with H were on average 12% lower in r²SCAN, and 7 to 8% in HSE06 and DD-PBE0, while HISS's scattered by 12%. For 24 of bare vacancies, the root mean square difference was 5% in HSE06 and DD-PBE0, 10% in r²SCAN and 14% in HISS. Converged again in cells eight times as large, in r²SCAN at the lower cutoff, 61 barriers moved by 0.10 eV (root mean square; 12% of their mean), and most where the defect rearranges the film widely. Nine more had saddles whose filled level lay over r²SCAN's conduction edge or within 0.3 eV of it, and at least four of those ionised. Even with their electrons kept at the defect, the nine fell by 25% on average (17% in HSE06 at those structures), and two by over 75%. We found no measured barrier or rate that is known to be this defect's, so these values are unchecked. Models of films' anneals and transistors' drift that were built on like calculations have missed their tests against measurements."], "members": [{"member": "In:Ga:Zn = 1:2:0, cooled at 10 K/ps", "note": "Over 8 of 8 sites, with a standard error of about 0.15.", "r²SCAN": 0.83, "HSE06": 0.91, "DD-PBE0": 0.95, "HISS": 1.09, "HSE06, relaxed": 0.91}, {"member": "In:Ga:Zn = 1:2:1, cooled at 10 K/ps", "note": "Over 7 of 8 sites, with a standard error of about 0.16.", "r²SCAN": 0.63, "HSE06": 0.66, "DD-PBE0": 0.68, "HISS": 0.73, "HSE06, relaxed": 0.67}], "agreement": {"margin": 0.23, "all methods": {"on_each_member's_sign": {"agree": 2, "disagree": 0}, "on_each_pair's_order": {"agree": 0, "disagree": 0, "too_close_to_tell": 1}}, "HSE06 against r²SCAN": {"on_each_member's_sign": {"agree": 2, "disagree": 0}, "on_each_pair's_order": {"agree": 0, "disagree": 0, "too_close_to_tell": 1}, "mean_difference": 0.055, "mean_absolute_difference_as_percent_of_the_mean_size": 7.5, "mean_absolute_difference_in_changes_between_members_as_percent_of_their_mean_size": null}, "DD-PBE0 against r²SCAN": {"on_each_member's_sign": {"agree": 2, "disagree": 0}, "on_each_pair's_order": {"agree": 0, "disagree": 0, "too_close_to_tell": 1}, "mean_difference": 0.085, "mean_absolute_difference_as_percent_of_the_mean_size": 11.6, "mean_absolute_difference_in_changes_between_members_as_percent_of_their_mean_size": null}, "HISS against r²SCAN": {"on_each_member's_sign": {"agree": 2, "disagree": 0}, "on_each_pair's_order": {"agree": 0, "disagree": 0, "too_close_to_tell": 1}, "mean_difference": 0.18, "mean_absolute_difference_as_percent_of_the_mean_size": 24.7, "mean_absolute_difference_in_changes_between_members_as_percent_of_their_mean_size": null}, "HSE06, relaxed against r²SCAN": {"on_each_member's_sign": {"agree": 2, "disagree": 0}, "on_each_pair's_order": {"agree": 0, "disagree": 0, "too_close_to_tell": 1}, "mean_difference": 0.06, "mean_absolute_difference_as_percent_of_the_mean_size": 8.2, "mean_absolute_difference_in_changes_between_members_as_percent_of_their_mean_size": null}}}, {"quantity": "the mean over sites of log10 of the rate per second of the lowest hop found at charge 0 (H moves among the metals), at 400 °C", "methods_and_checks": ["Plane-wave PAW DFT, in periodic amorphous cells of about 72 metal atoms that a learned potential quenched and r²SCAN relaxed. r²SCAN found the structures, and the hybrids are single points there. DD-PBE0 has 1/ε∞ of exact exchange, and HISS is a double range-separated hybrid. \"HSE06, relaxed\" is no single point, but has each structure converged again in HSE06. At each charge DFT relaxed starting structures about the site, and for a full shell that stayed there a learned potential proposed more. The lowest form at the site was taken, which needn't be the lowest in the cell. Where hops were searched, it then settled, step by step, into any lower minimum that it reaches with its electrons kept, either over less than 0.2 eV or, if that minimum is no hop away, by a way no higher than its lowest hop. Values are for the settled form unless they say otherwise. At charge 0 only forms with both H on metals were searched, and others may lie lower. At +2, which was searched less widely, the pair is H₂, or one H on metal with a hydroxyl near it. A hop moves an O or H by over 1.5 Å to another site, or changes what an H is bonded to. It keeps any trapped electrons at every minimum and saddle on its way, and in r²SCAN has a barrier back of at least 0.15 eV. Its barrier is r²SCAN's highest saddle over the start, with no zero-point energy or correction for images. Where it has several, those within 0.1 eV of that one were tested too, and some lower ones, as where its prefactor is large. Its rate adds the waiting time over any of them that lengthens the wait by a quarter or more in some method. An untested one may still be the slowest. A rate is along that one way, and counts no time in any minimum but the start. A hop's end may fall further. A single hop may be undone, so these aren't the activation energies of diffusion. A hop is a site's lowest of its sort in r²SCAN, even where the defect would sooner ionise. A site has no value where none of that sort was converged, and may have none where its search suggests a lower one, so those that have one needn't be typical. Nor has it one in a method in which the hop is shallow, with a filled level at its start or a counted saddle over the conduction edge or within 0.3 eV of it. Rates are from harmonic transition-state theory with quantum modes and no thermal expansion, times Skodje and Truhlar's tunnelling factor for a parabolic barrier. A prefactor is one saddle's rate divided by exp(−barrier/kT), so it includes the zero-point energy, which the barrier leaves out. Every method's rate has r²SCAN's prefactor, in which any other mode within 15 cm⁻¹ of zero counts as 15. Two sites of a cell that give the same values, as where they lead to one form, count once. The methods share their sites, so they can agree on a difference that is only the sites' scatter, and the margin is only about one standard error of a difference. Against the RPA at the same structures, 36 barriers of defects with H were on average 12% lower in r²SCAN, and 7 to 8% in HSE06 and DD-PBE0, while HISS's scattered by 12%. For 24 of bare vacancies, the root mean square difference was 5% in HSE06 and DD-PBE0, 10% in r²SCAN and 14% in HISS. Converged again in cells eight times as large, in r²SCAN at the lower cutoff, 61 barriers moved by 0.10 eV (root mean square; 12% of their mean), and most where the defect rearranges the film widely. Nine more had saddles whose filled level lay over r²SCAN's conduction edge or within 0.3 eV of it, and at least four of those ionised. Even with their electrons kept at the defect, the nine fell by 25% on average (17% in HSE06 at those structures), and two by over 75%. We found no measured barrier or rate that is known to be this defect's, so these values are unchecked. Models of films' anneals and transistors' drift that were built on like calculations have missed their tests against measurements."], "members": [{"member": "In:Ga:Zn = 1:2:0, cooled at 10 K/ps", "note": "Over 8 of 8 sites, with a standard error of about 1.23.", "r²SCAN": 7.2, "HSE06": 6.6, "DD-PBE0": 6.3, "HISS": 5.3, "HSE06, relaxed": 6.7}, {"member": "In:Ga:Zn = 1:2:1, cooled at 10 K/ps", "note": "Over 7 of 8 sites, with a standard error of about 1.38.", "r²SCAN": 8.1, "HSE06": 7.9, "DD-PBE0": 7.8, "HISS": 7.4, "HSE06, relaxed": 7.8}], "agreement": {"margin": 1.95, "all methods": {"on_each_member's_sign": {"agree": 2, "disagree": 0}, "on_each_pair's_order": {"agree": 0, "disagree": 0, "too_close_to_tell": 1}}, "HSE06 against r²SCAN": {"on_each_member's_sign": {"agree": 2, "disagree": 0}, "on_each_pair's_order": {"agree": 0, "disagree": 0, "too_close_to_tell": 1}, "mean_difference": -0.4, "mean_absolute_difference_as_percent_of_the_mean_size": 5.2, "mean_absolute_difference_in_changes_between_members_as_percent_of_their_mean_size": null}, "DD-PBE0 against r²SCAN": {"on_each_member's_sign": {"agree": 2, "disagree": 0}, "on_each_pair's_order": {"agree": 0, "disagree": 0, "too_close_to_tell": 1}, "mean_difference": -0.6, "mean_absolute_difference_as_percent_of_the_mean_size": 7.8, "mean_absolute_difference_in_changes_between_members_as_percent_of_their_mean_size": null}, "HISS against r²SCAN": {"on_each_member's_sign": {"agree": 2, "disagree": 0}, "on_each_pair's_order": {"agree": 0, "disagree": 0, "too_close_to_tell": 1}, "mean_difference": -1.3, "mean_absolute_difference_as_percent_of_the_mean_size": 17.0, "mean_absolute_difference_in_changes_between_members_as_percent_of_their_mean_size": null}, "HSE06, relaxed against r²SCAN": {"on_each_member's_sign": {"agree": 2, "disagree": 0}, "on_each_pair's_order": {"agree": 0, "disagree": 0, "too_close_to_tell": 1}, "mean_difference": -0.4, "mean_absolute_difference_as_percent_of_the_mean_size": 5.2, "mean_absolute_difference_in_changes_between_members_as_percent_of_their_mean_size": null}}}, {"quantity": "the mean over sites of the barrier of the lowest hop found at charge 0 (from two H on metals to one H on metal and a hydroxyl), in eV", "methods_and_checks": ["Plane-wave PAW DFT, in periodic amorphous cells of about 72 metal atoms that a learned potential quenched and r²SCAN relaxed. r²SCAN found the structures, and the hybrids are single points there. DD-PBE0 has 1/ε∞ of exact exchange, and HISS is a double range-separated hybrid. \"HSE06, relaxed\" is no single point, but has each structure converged again in HSE06. At each charge DFT relaxed starting structures about the site, and for a full shell that stayed there a learned potential proposed more. The lowest form at the site was taken, which needn't be the lowest in the cell. Where hops were searched, it then settled, step by step, into any lower minimum that it reaches with its electrons kept, either over less than 0.2 eV or, if that minimum is no hop away, by a way no higher than its lowest hop. Values are for the settled form unless they say otherwise. At charge 0 only forms with both H on metals were searched, and others may lie lower. At +2, which was searched less widely, the pair is H₂, or one H on metal with a hydroxyl near it. A hop moves an O or H by over 1.5 Å to another site, or changes what an H is bonded to. It keeps any trapped electrons at every minimum and saddle on its way, and in r²SCAN has a barrier back of at least 0.15 eV. Its barrier is r²SCAN's highest saddle over the start, with no zero-point energy or correction for images. Where it has several, those within 0.1 eV of that one were tested too, and some lower ones, as where its prefactor is large. Its rate adds the waiting time over any of them that lengthens the wait by a quarter or more in some method. An untested one may still be the slowest. A rate is along that one way, and counts no time in any minimum but the start. A hop's end may fall further. A single hop may be undone, so these aren't the activation energies of diffusion. A hop is a site's lowest of its sort in r²SCAN, even where the defect would sooner ionise. A site has no value where none of that sort was converged, and may have none where its search suggests a lower one, so those that have one needn't be typical. Nor has it one in a method in which the hop is shallow, with a filled level at its start or a counted saddle over the conduction edge or within 0.3 eV of it. Two sites of a cell that give the same values, as where they lead to one form, count once. The methods share their sites, so they can agree on a difference that is only the sites' scatter, and the margin is only about one standard error of a difference. Against the RPA at the same structures, 36 barriers of defects with H were on average 12% lower in r²SCAN, and 7 to 8% in HSE06 and DD-PBE0, while HISS's scattered by 12%. For 24 of bare vacancies, the root mean square difference was 5% in HSE06 and DD-PBE0, 10% in r²SCAN and 14% in HISS. Converged again in cells eight times as large, in r²SCAN at the lower cutoff, 61 barriers moved by 0.10 eV (root mean square; 12% of their mean), and most where the defect rearranges the film widely. Nine more had saddles whose filled level lay over r²SCAN's conduction edge or within 0.3 eV of it, and at least four of those ionised. Even with their electrons kept at the defect, the nine fell by 25% on average (17% in HSE06 at those structures), and two by over 75%. We found no measured barrier or rate that is known to be this defect's, so these values are unchecked. Models of films' anneals and transistors' drift that were built on like calculations have missed their tests against measurements."], "members": [{"member": "In:Ga:Zn = 1:2:0, cooled at 10 K/ps", "note": "Over 4 of 8 sites, with a standard error of about 0.12. In r²SCAN the hop is shallow at 2 of them, where a larger cell would probably lower its barrier.", "HSE06": 1.01, "DD-PBE0": 1.06, "HISS": 1.25, "HSE06, relaxed": 1.01}, {"member": "In:Ga:Zn = 1:2:1, cooled at 10 K/ps", "note": "Over 6 of 8 sites, with a standard error of about 0.10.", "r²SCAN": 1.12, "HSE06": 1.16, "DD-PBE0": 1.21, "HISS": 1.35, "HSE06, relaxed": 1.16}], "agreement": {"margin": 0.18, "all methods": {"on_each_member's_sign": {"agree": 2, "disagree": 0}, "on_each_pair's_order": {"agree": 0, "disagree": 0, "too_close_to_tell": 1}}, "DD-PBE0 against HSE06": {"on_each_member's_sign": {"agree": 2, "disagree": 0}, "on_each_pair's_order": {"agree": 0, "disagree": 0, "too_close_to_tell": 1}, "mean_difference": 0.05, "mean_absolute_difference_as_percent_of_the_mean_size": 4.6, "mean_absolute_difference_in_changes_between_members_as_percent_of_their_mean_size": null}, "HISS against HSE06": {"on_each_member's_sign": {"agree": 2, "disagree": 0}, "on_each_pair's_order": {"agree": 0, "disagree": 0, "too_close_to_tell": 1}, "mean_difference": 0.215, "mean_absolute_difference_as_percent_of_the_mean_size": 19.8, "mean_absolute_difference_in_changes_between_members_as_percent_of_their_mean_size": null}, "HSE06, relaxed against HSE06": {"on_each_member's_sign": {"agree": 2, "disagree": 0}, "on_each_pair's_order": {"agree": 0, "disagree": 0, "too_close_to_tell": 1}, "mean_difference": 0.0, "mean_absolute_difference_as_percent_of_the_mean_size": 0.0, "mean_absolute_difference_in_changes_between_members_as_percent_of_their_mean_size": null}}}, {"quantity": "the mean over sites of log10 of the rate per second of the lowest hop found at charge 0 (from two H on metals to one H on metal and a hydroxyl), at 400 °C", "methods_and_checks": ["Plane-wave PAW DFT, in periodic amorphous cells of about 72 metal atoms that a learned potential quenched and r²SCAN relaxed. r²SCAN found the structures, and the hybrids are single points there. DD-PBE0 has 1/ε∞ of exact exchange, and HISS is a double range-separated hybrid. \"HSE06, relaxed\" is no single point, but has each structure converged again in HSE06. At each charge DFT relaxed starting structures about the site, and for a full shell that stayed there a learned potential proposed more. The lowest form at the site was taken, which needn't be the lowest in the cell. Where hops were searched, it then settled, step by step, into any lower minimum that it reaches with its electrons kept, either over less than 0.2 eV or, if that minimum is no hop away, by a way no higher than its lowest hop. Values are for the settled form unless they say otherwise. At charge 0 only forms with both H on metals were searched, and others may lie lower. At +2, which was searched less widely, the pair is H₂, or one H on metal with a hydroxyl near it. A hop moves an O or H by over 1.5 Å to another site, or changes what an H is bonded to. It keeps any trapped electrons at every minimum and saddle on its way, and in r²SCAN has a barrier back of at least 0.15 eV. Its barrier is r²SCAN's highest saddle over the start, with no zero-point energy or correction for images. Where it has several, those within 0.1 eV of that one were tested too, and some lower ones, as where its prefactor is large. Its rate adds the waiting time over any of them that lengthens the wait by a quarter or more in some method. An untested one may still be the slowest. A rate is along that one way, and counts no time in any minimum but the start. A hop's end may fall further. A single hop may be undone, so these aren't the activation energies of diffusion. A hop is a site's lowest of its sort in r²SCAN, even where the defect would sooner ionise. A site has no value where none of that sort was converged, and may have none where its search suggests a lower one, so those that have one needn't be typical. Nor has it one in a method in which the hop is shallow, with a filled level at its start or a counted saddle over the conduction edge or within 0.3 eV of it. Rates are from harmonic transition-state theory with quantum modes and no thermal expansion, times Skodje and Truhlar's tunnelling factor for a parabolic barrier. A prefactor is one saddle's rate divided by exp(−barrier/kT), so it includes the zero-point energy, which the barrier leaves out. Every method's rate has r²SCAN's prefactor, in which any other mode within 15 cm⁻¹ of zero counts as 15. Two sites of a cell that give the same values, as where they lead to one form, count once. The methods share their sites, so they can agree on a difference that is only the sites' scatter, and the margin is only about one standard error of a difference. Against the RPA at the same structures, 36 barriers of defects with H were on average 12% lower in r²SCAN, and 7 to 8% in HSE06 and DD-PBE0, while HISS's scattered by 12%. For 24 of bare vacancies, the root mean square difference was 5% in HSE06 and DD-PBE0, 10% in r²SCAN and 14% in HISS. Converged again in cells eight times as large, in r²SCAN at the lower cutoff, 61 barriers moved by 0.10 eV (root mean square; 12% of their mean), and most where the defect rearranges the film widely. Nine more had saddles whose filled level lay over r²SCAN's conduction edge or within 0.3 eV of it, and at least four of those ionised. Even with their electrons kept at the defect, the nine fell by 25% on average (17% in HSE06 at those structures), and two by over 75%. We found no measured barrier or rate that is known to be this defect's, so these values are unchecked. Models of films' anneals and transistors' drift that were built on like calculations have missed their tests against measurements."], "members": [{"member": "In:Ga:Zn = 1:2:0, cooled at 10 K/ps", "note": "Over 4 of 8 sites, with a standard error of about 1.07. In r²SCAN the hop is shallow at 2 of them, where a larger cell would probably lower its barrier.", "HSE06": 6.3, "DD-PBE0": 5.9, "HISS": 4.5, "HSE06, relaxed": 6.3}, {"member": "In:Ga:Zn = 1:2:1, cooled at 10 K/ps", "note": "Over 6 of 8 sites, with a standard error of about 0.65.", "r²SCAN": 5.2, "HSE06": 4.8, "DD-PBE0": 4.5, "HISS": 3.4, "HSE06, relaxed": 4.8}], "agreement": {"margin": 1.52, "all methods": {"on_each_member's_sign": {"agree": 2, "disagree": 0}, "on_each_pair's_order": {"agree": 0, "disagree": 0, "too_close_to_tell": 1}}, "DD-PBE0 against HSE06": {"on_each_member's_sign": {"agree": 2, "disagree": 0}, "on_each_pair's_order": {"agree": 0, "disagree": 0, "too_close_to_tell": 1}, "mean_difference": -0.35, "mean_absolute_difference_as_percent_of_the_mean_size": 6.3, "mean_absolute_difference_in_changes_between_members_as_percent_of_their_mean_size": null}, "HISS against HSE06": {"on_each_member's_sign": {"agree": 2, "disagree": 0}, "on_each_pair's_order": {"agree": 0, "disagree": 0, "too_close_to_tell": 1}, "mean_difference": -1.6, "mean_absolute_difference_as_percent_of_the_mean_size": 28.8, "mean_absolute_difference_in_changes_between_members_as_percent_of_their_mean_size": null}, "HSE06, relaxed against HSE06": {"on_each_member's_sign": {"agree": 2, "disagree": 0}, "on_each_pair's_order": {"agree": 0, "disagree": 0, "too_close_to_tell": 1}, "mean_difference": 0.0, "mean_absolute_difference_as_percent_of_the_mean_size": 0.0, "mean_absolute_difference_in_changes_between_members_as_percent_of_their_mean_size": null}}}, {"quantity": "the mean over sites of the barrier of the lowest hop found at charge 0 (from two H on metals to H₂), in eV", "methods_and_checks": ["Plane-wave PAW DFT, in periodic amorphous cells of about 72 metal atoms that a learned potential quenched and r²SCAN relaxed. r²SCAN found the structures, and the hybrids are single points there. DD-PBE0 has 1/ε∞ of exact exchange, and HISS is a double range-separated hybrid. \"HSE06, relaxed\" is no single point, but has each structure converged again in HSE06. At each charge DFT relaxed starting structures about the site, and for a full shell that stayed there a learned potential proposed more. The lowest form at the site was taken, which needn't be the lowest in the cell. Where hops were searched, it then settled, step by step, into any lower minimum that it reaches with its electrons kept, either over less than 0.2 eV or, if that minimum is no hop away, by a way no higher than its lowest hop. Values are for the settled form unless they say otherwise. At charge 0 only forms with both H on metals were searched, and others may lie lower. At +2, which was searched less widely, the pair is H₂, or one H on metal with a hydroxyl near it. A hop moves an O or H by over 1.5 Å to another site, or changes what an H is bonded to. It keeps any trapped electrons at every minimum and saddle on its way, and in r²SCAN has a barrier back of at least 0.15 eV. Its barrier is r²SCAN's highest saddle over the start, with no zero-point energy or correction for images. Where it has several, those within 0.1 eV of that one were tested too, and some lower ones, as where its prefactor is large. Its rate adds the waiting time over any of them that lengthens the wait by a quarter or more in some method. An untested one may still be the slowest. A rate is along that one way, and counts no time in any minimum but the start. A hop's end may fall further. A single hop may be undone, so these aren't the activation energies of diffusion. A hop is a site's lowest of its sort in r²SCAN, even where the defect would sooner ionise. A site has no value where none of that sort was converged, and may have none where its search suggests a lower one, so those that have one needn't be typical. Nor has it one in a method in which the hop is shallow, with a filled level at its start or a counted saddle over the conduction edge or within 0.3 eV of it. Two sites of a cell that give the same values, as where they lead to one form, count once. The methods share their sites, so they can agree on a difference that is only the sites' scatter, and the margin is only about one standard error of a difference. Against the RPA at the same structures, 36 barriers of defects with H were on average 12% lower in r²SCAN, and 7 to 8% in HSE06 and DD-PBE0, while HISS's scattered by 12%. For 24 of bare vacancies, the root mean square difference was 5% in HSE06 and DD-PBE0, 10% in r²SCAN and 14% in HISS. Converged again in cells eight times as large, in r²SCAN at the lower cutoff, 61 barriers moved by 0.10 eV (root mean square; 12% of their mean), and most where the defect rearranges the film widely. Nine more had saddles whose filled level lay over r²SCAN's conduction edge or within 0.3 eV of it, and at least four of those ionised. Even with their electrons kept at the defect, the nine fell by 25% on average (17% in HSE06 at those structures), and two by over 75%. We found no measured barrier or rate that is known to be this defect's, so these values are unchecked. Models of films' anneals and transistors' drift that were built on like calculations have missed their tests against measurements."], "members": [{"member": "In:Ga:Zn = 1:2:0, cooled at 10 K/ps", "note": "Over 4 of 8 sites, with a standard error of about 0.27. In r²SCAN the hop is shallow at 1 of them, where a larger cell would probably lower its barrier.", "HSE06": 1.65, "DD-PBE0": 1.71, "HISS": 1.86, "HSE06, relaxed": 1.65}, {"member": "In:Ga:Zn = 1:2:1, cooled at 10 K/ps", "note": "Over 8 of 8 sites, with a standard error of about 0.09. In r²SCAN the hop is shallow at 2 of them, where a larger cell would probably lower its barrier.", "HSE06": 1.26, "DD-PBE0": 1.32, "HISS": 1.47, "HSE06, relaxed": 1.26}], "agreement": {"margin": 0.37, "all methods": {"on_each_member's_sign": {"agree": 2, "disagree": 0}, "on_each_pair's_order": {"agree": 1, "disagree": 0}}, "DD-PBE0 against HSE06": {"on_each_member's_sign": {"agree": 2, "disagree": 0}, "on_each_pair's_order": {"agree": 1, "disagree": 0}, "mean_difference": 0.06, "mean_absolute_difference_as_percent_of_the_mean_size": 4.1, "mean_absolute_difference_in_changes_between_members_as_percent_of_their_mean_size": 0.0}, "HISS against HSE06": {"on_each_member's_sign": {"agree": 2, "disagree": 0}, "on_each_pair's_order": {"agree": 1, "disagree": 0}, "mean_difference": 0.21, "mean_absolute_difference_as_percent_of_the_mean_size": 14.4, "mean_absolute_difference_in_changes_between_members_as_percent_of_their_mean_size": 0.0}, "HSE06, relaxed against HSE06": {"on_each_member's_sign": {"agree": 2, "disagree": 0}, "on_each_pair's_order": {"agree": 1, "disagree": 0}, "mean_difference": 0.0, "mean_absolute_difference_as_percent_of_the_mean_size": 0.0, "mean_absolute_difference_in_changes_between_members_as_percent_of_their_mean_size": 0.0}}}, {"quantity": "the mean over sites of log10 of the rate per second of the lowest hop found at charge 0 (from two H on metals to H₂), at 400 °C", "methods_and_checks": ["Plane-wave PAW DFT, in periodic amorphous cells of about 72 metal atoms that a learned potential quenched and r²SCAN relaxed. r²SCAN found the structures, and the hybrids are single points there. DD-PBE0 has 1/ε∞ of exact exchange, and HISS is a double range-separated hybrid. \"HSE06, relaxed\" is no single point, but has each structure converged again in HSE06. At each charge DFT relaxed starting structures about the site, and for a full shell that stayed there a learned potential proposed more. The lowest form at the site was taken, which needn't be the lowest in the cell. Where hops were searched, it then settled, step by step, into any lower minimum that it reaches with its electrons kept, either over less than 0.2 eV or, if that minimum is no hop away, by a way no higher than its lowest hop. Values are for the settled form unless they say otherwise. At charge 0 only forms with both H on metals were searched, and others may lie lower. At +2, which was searched less widely, the pair is H₂, or one H on metal with a hydroxyl near it. A hop moves an O or H by over 1.5 Å to another site, or changes what an H is bonded to. It keeps any trapped electrons at every minimum and saddle on its way, and in r²SCAN has a barrier back of at least 0.15 eV. Its barrier is r²SCAN's highest saddle over the start, with no zero-point energy or correction for images. Where it has several, those within 0.1 eV of that one were tested too, and some lower ones, as where its prefactor is large. Its rate adds the waiting time over any of them that lengthens the wait by a quarter or more in some method. An untested one may still be the slowest. A rate is along that one way, and counts no time in any minimum but the start. A hop's end may fall further. A single hop may be undone, so these aren't the activation energies of diffusion. A hop is a site's lowest of its sort in r²SCAN, even where the defect would sooner ionise. A site has no value where none of that sort was converged, and may have none where its search suggests a lower one, so those that have one needn't be typical. Nor has it one in a method in which the hop is shallow, with a filled level at its start or a counted saddle over the conduction edge or within 0.3 eV of it. Rates are from harmonic transition-state theory with quantum modes and no thermal expansion, times Skodje and Truhlar's tunnelling factor for a parabolic barrier. A prefactor is one saddle's rate divided by exp(−barrier/kT), so it includes the zero-point energy, which the barrier leaves out. Every method's rate has r²SCAN's prefactor, in which any other mode within 15 cm⁻¹ of zero counts as 15. Two sites of a cell that give the same values, as where they lead to one form, count once. The methods share their sites, so they can agree on a difference that is only the sites' scatter, and the margin is only about one standard error of a difference. Against the RPA at the same structures, 36 barriers of defects with H were on average 12% lower in r²SCAN, and 7 to 8% in HSE06 and DD-PBE0, while HISS's scattered by 12%. For 24 of bare vacancies, the root mean square difference was 5% in HSE06 and DD-PBE0, 10% in r²SCAN and 14% in HISS. Converged again in cells eight times as large, in r²SCAN at the lower cutoff, 61 barriers moved by 0.10 eV (root mean square; 12% of their mean), and most where the defect rearranges the film widely. Nine more had saddles whose filled level lay over r²SCAN's conduction edge or within 0.3 eV of it, and at least four of those ionised. Even with their electrons kept at the defect, the nine fell by 25% on average (17% in HSE06 at those structures), and two by over 75%. We found no measured barrier or rate that is known to be this defect's, so these values are unchecked. Models of films' anneals and transistors' drift that were built on like calculations have missed their tests against measurements."], "members": [{"member": "In:Ga:Zn = 1:2:0, cooled at 10 K/ps", "note": "Over 4 of 8 sites, with a standard error of about 1.49. In r²SCAN the hop is shallow at 1 of them, where a larger cell would probably lower its barrier.", "HSE06": 1.8, "DD-PBE0": 1.4, "HISS": 0.2, "HSE06, relaxed": 1.8}, {"member": "In:Ga:Zn = 1:2:1, cooled at 10 K/ps", "note": "Over 8 of 8 sites, with a standard error of about 0.65. In r²SCAN the hop is shallow at 2 of them, where a larger cell would probably lower its barrier.", "HSE06": 3.9, "DD-PBE0": 3.4, "HISS": 2.3, "HSE06, relaxed": 3.9}], "agreement": {"margin": 2.1, "all methods": {"on_each_member's_sign": {"agree": 1, "disagree": 0, "too_close_to_tell": 1}, "on_each_pair's_order": {"agree": 0, "disagree": 0, "too_close_to_tell": 1}}, "DD-PBE0 against HSE06": {"on_each_member's_sign": {"agree": 1, "disagree": 0, "too_close_to_tell": 1}, "on_each_pair's_order": {"agree": 0, "disagree": 0, "too_close_to_tell": 1}, "mean_difference": -0.45, "mean_absolute_difference_as_percent_of_the_mean_size": 15.8, "mean_absolute_difference_in_changes_between_members_as_percent_of_their_mean_size": null}, "HISS against HSE06": {"on_each_member's_sign": {"agree": 1, "disagree": 0, "too_close_to_tell": 1}, "on_each_pair's_order": {"agree": 0, "disagree": 0, "too_close_to_tell": 1}, "mean_difference": -1.6, "mean_absolute_difference_as_percent_of_the_mean_size": 56.1, "mean_absolute_difference_in_changes_between_members_as_percent_of_their_mean_size": null}, "HSE06, relaxed against HSE06": {"on_each_member's_sign": {"agree": 1, "disagree": 0, "too_close_to_tell": 1}, "on_each_pair's_order": {"agree": 0, "disagree": 0, "too_close_to_tell": 1}, "mean_difference": 0.0, "mean_absolute_difference_as_percent_of_the_mean_size": 0.0, "mean_absolute_difference_in_changes_between_members_as_percent_of_their_mean_size": null}}}]}